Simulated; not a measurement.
{"material": "amorphous C₆₀Si₂₀H₁₅N₅ at 2.376 g/cm³", "family": "covalent amorphous films", "design": {"base": "C", "second": "H", "second_percent": 15, "third": "Si", "third_percent": 20, "fourth": "N", "fourth_percent": 5, "packing": 86}, "nominal_atomic_percent": {"C": 60.0, "H": 15.0, "N": 5.0, "Si": 20.0}, "method": "One cell of this glass, which learned potentials quenched from the melt and DFT then relaxed. One cell's values scatter about the glass's. Springs hindered gas molecules from forming while it was hot, and where there is Si they also hinder any O from bonding to C or H. The density is an input. So fast a quench leaves far more dangling bonds than a real film has, and the composition may really crystallise or unmix. VASP then calculated the cells in r²SCAN+rVV10 at one k-point, without spin. A cell counts as relaxed if no force is over 0.15 eV/Å. A learned potential proposes how the ions follow a strain or a field, and directions in which it slides are pinned. That can leave one cell's modulus a fifth too high. The moduli are Voigt's averages, an upper bound. Neighbours are counted within 0.4 Å of the sum of their covalent radii but not across four-membered rings, and their means are over the atoms other than hydrogen. The mean bond length averages each kind of bond's median, and leaves out bonds to hydrogen. The formation energy is from the elements' crystals and molecules, whose runs had their own cutoff and k-meshes, with no correction. The electrons' responses are plain r²SCAN's. The spectrum is of independent electrons on a finer mesh, with the empty bands raised by HSE06's shift. The index is at 633 nm, from ε∞ in a finite field, with that spectrum's dispersion. A defect's absorption can pull a cell's index below √ε∞.", "check_against_measurements": {"summary": "Against measurements on deposited films, at their measured densities, this method's mean error, and its root-mean-square error in a change, were: Young's modulus 15% high and 31% (9 cases, and 4 with no value); index 31% high and 76% (10 cases, and 7 with no value); dielectric constant κ 4% low and 23% (13 cases, and 1 with no value). Over amorphous materials of all sorts, they were 1% high and 2% for 50 bond lengths, and 1% high and 13% for 53 coordination numbers. The index did no better than predicting no change. No formation energy or thermal conductivity was compared.", "properties": {"Young's modulus": {"bar": "missed, with an error in a change of 31%, against a bar of 22% and 143% for predicting no change", "least_change_taken_as_resolved": "37%"}, "dielectric constant κ": {"bar": "missed, with an error in a change of 23%, against a bar of 15% and 40% for predicting no change", "least_change_taken_as_resolved": "27%"}, "mean bond length": {"bar": "missed, with an error in a change of 2.7% among films, against a bar of 2% and 22% for predicting no change", "least_change_taken_as_resolved": "4%"}, "mean coordination number": {"bar": "missed, with an error in a change of 13% (15% among films), against a bar of 10% and 69% for predicting no change", "least_change_taken_as_resolved": "17%"}}, "failed": {"refractive index": "an error in a change of 76%, against a bar of 3.5% and 18% for predicting no change"}}, "atoms_in_the_cell": {"C": 66, "H": 16, "N": 6, "Si": 22}, "density_g_per_cm3": 2.376, "youngs_modulus_gpa": 208.641, "mean_coordination": 3.532, "mean_bond_length_angstrom": 1.686, "formation_energy_ev_per_atom": 0.251, "pressure_gpa": -1.561, "bulk_modulus_gpa": 124.954, "shear_modulus_gpa": 85.389, "hse06_gap_between_levels_at_gamma_ev": 0.706, "failures": ["It gave no response to a field. Its ε∞ was very uneven or far too large, as a level in the gap can make it, and is left out."], "structure_from_the_learned_potential": {"cubic_cell_side_angstrom": 10.183, "positions_angstrom": {"C": [[2.345, 0.204, 6.438], [0.452, 5.156, 4.172], [2.321, 1.514, 8.602], [5.477, 7.448, 3.194], [2.24, 2.85, 5.909], [0.342, 4.622, 5.511], [9.372, 3.99, 8.087], [6.259, 9.211, 6.953], [8.151, 2.484, 5.887], [8.16, 4.985, 1.067], [9.9, 7.176, 2.928], [7.463, 4.424, 2.162], [8.965, 9.313, 1.931], [1.098, 3.131, 2.836], [6.556, 8.405, 0.63], [6.372, 6.618, 2.435], [7.122, 8.375, 7.8], [7.682, 3.083, 2.631], [3.498, 3.507, 5.395], [0.619, 0.836, 1.127], [2.91, 0.793, 3.764], [7.959, 7.389, 7.258], [0.332, 3.129, 7.441], [9.529, 5.436, 6.15], [1.403, 9.959, 5.55], [2.002, 0.281, 1.079], [1.957, 1.484, 7.071], [0.997, 5.417, 1.869], [6.922, 2.564, 3.737], [3.378, 6.902, 7.423], [6.344, 1.953, 0.143], [9.122, 6.483, 5.321], [0.91, 4.536, 2.998], [0.423, 1.567, 6.911], [0.471, 6.694, 1.789], [9.875, 6.346, 4.082], [3.516, 4.873, 5.097], [0.374, 0.893, 5.336], [4.547, 5.44, 4.278], [3.754, 9.994, 6.417], [3.126, 7.58, 0.593], [7.987, 8.698, 5.25], [4.396, 2.419, 1.631], [4.779, 2.694, 5.105], [9.371, 0.447, 4.388], [5.626, 4.662, 3.769], [7.011, 7.101, 1.259], [8.665, 6.485, 8.145], [5.028, 2.303, 0.305], [1.048, 3.698, 6.257], [9.266, 5.388, 7.516], [7.346, 1.405, 1.077], [7.933, 3.712, 7.949], [8.786, 6.892, 9.602], [6.511, 5.247, 2.819], [7.089, 9.639, 5.713], [5.791, 3.316, 4.187], [4.528, 6.855, 4.004], [8.455, 2.115, 1.781], [7.974, 6.276, 0.59], [9.309, 8.449, 3.005], [7.394, 3.057, 6.886], [9.165, 9.091, 4.39], [8.231, 7.424, 5.854], [5.128, 5.628, 9.611], [3.548, 7.673, 4.774]], "H": [[7.311, 4.136, 8.728], [1.235, 6.798, 5.907], [2.596, 7.59, 7.789], [5.812, 6.342, 9.16], [9.565, 4.06, 9.157], [9.1, 2.917, 5.609], [5.554, 4.637, 9.473], [5.176, 4.374, 7.228], [3.73, 3.282, 1.718], [6.722, 2.019, 9.31], [10.087, 0.873, 7.575], [5.107, 5.775, 0.505], [1.541, 5.03, 1.018], [10.0, 8.687, 4.965], [8.886, 4.353, 0.586], [5.149, 2.498, 2.405]], "N": [[4.991, 1.887, 7.856], [2.413, 6.696, 10.0], [4.113, 9.589, 9.182], [2.943, 4.032, 8.89], [0.837, 8.894, 9.49], [4.25, 9.564, 1.858]], "Si": [[3.396, 0.937, 2.036], [0.376, 2.652, 1.145], [3.438, 5.727, 8.904], [4.368, 8.219, 6.403], [9.551, 0.801, 2.552], [4.679, 8.655, 0.361], [9.7, 9.756, 0.157], [2.343, 10.03, 9.49], [7.654, 1.115, 4.853], [1.577, 2.0, 4.276], [3.904, 2.527, 9.006], [1.437, 3.091, 9.048], [4.896, 0.168, 7.77], [0.609, 7.281, 10.141], [4.411, 0.728, 4.795], [2.62, 6.382, 5.8], [2.393, 9.115, 4.146], [5.498, 9.354, 3.203], [7.192, 9.852, 1.714], [5.584, 3.032, 6.783], [7.81, 8.593, 9.447], [2.457, 8.735, 1.868]]}}, "structure_relaxed_by_dft": {"cubic_cell_side_angstrom": 10.183, "positions_angstrom": {"C": [[2.385, 0.2, 6.462], [0.445, 5.156, 4.203], [2.344, 1.479, 8.629], [5.509, 7.43, 3.258], [2.223, 2.854, 5.939], [0.322, 4.61, 5.536], [9.282, 3.879, 8.006], [6.294, 9.228, 6.994], [7.997, 2.877, 5.172], [8.057, 4.945, 1.011], [9.877, 7.172, 2.946], [7.342, 4.353, 2.059], [8.967, 9.334, 1.969], [1.151, 3.136, 2.855], [6.588, 8.476, 0.695], [6.378, 6.597, 2.461], [7.196, 8.427, 7.86], [7.517, 2.881, 2.488], [3.447, 3.496, 5.377], [0.656, 0.853, 1.134], [2.907, 0.777, 3.785], [7.986, 7.404, 7.298], [0.317, 3.1, 7.448], [9.496, 5.423, 6.177], [1.445, 9.959, 5.569], [2.035, 0.289, 1.098], [1.96, 1.459, 7.101], [0.974, 5.41, 1.896], [7.026, 2.589, 3.94], [3.445, 6.898, 7.449], [6.36, 2.024, 0.237], [9.109, 6.472, 5.353], [0.901, 4.53, 3.03], [0.428, 1.543, 6.927], [0.45, 6.689, 1.808], [9.863, 6.343, 4.11], [3.476, 4.88, 5.08], [0.404, 0.884, 5.382], [4.507, 5.417, 4.265], [3.799, 10.016, 6.44], [3.101, 7.688, 0.51], [8.023, 8.713, 5.303], [4.367, 2.51, 1.638], [4.686, 2.685, 5.048], [9.44, 0.413, 4.422], [5.587, 4.628, 3.766], [7.027, 7.125, 1.31], [8.663, 6.451, 8.18], [5.039, 2.364, 0.332], [1.024, 3.681, 6.271], [9.214, 5.335, 7.551], [7.251, 1.734, 1.404], [7.904, 3.434, 7.659], [8.787, 6.908, 9.649], [6.479, 5.2, 2.789], [7.17, 9.693, 5.819], [5.712, 3.292, 4.195], [4.526, 6.847, 4.027], [8.681, 2.208, 1.807], [7.948, 6.295, 0.61], [9.287, 8.45, 3.038], [7.382, 3.13, 6.456], [9.203, 9.071, 4.438], [8.198, 7.419, 5.881], [5.137, 5.623, 9.646], [3.574, 7.69, 4.806]], "H": [[7.218, 3.571, 8.495], [1.225, 6.764, 5.98], [2.662, 7.599, 7.8], [5.757, 6.46, 9.316], [9.327, 3.831, 9.097], [8.965, 3.291, 4.909], [5.643, 4.72, 9.298], [5.16, 4.44, 7.12], [3.658, 3.348, 1.68], [6.784, 1.833, 9.436], [10.092, 0.855, 7.607], [5.126, 5.576, 0.553], [1.559, 5.038, 1.065], [10.05, 8.647, 4.985], [8.748, 4.324, 0.46], [5.08, 2.647, 2.446]], "N": [[5.079, 1.964, 7.849], [2.356, 6.652, 10.005], [4.226, 9.684, 9.197], [2.939, 4.019, 8.902], [0.85, 8.894, 9.542], [4.274, 9.579, 1.898]], "Si": [[3.407, 0.973, 2.053], [0.377, 2.67, 1.169], [3.433, 5.739, 8.96], [4.454, 8.236, 6.428], [9.637, 0.799, 2.589], [4.68, 8.665, 0.355], [9.743, 9.766, 0.19], [2.419, 9.947, 9.547], [7.744, 1.056, 4.894], [1.592, 1.99, 4.291], [3.919, 2.525, 9.003], [1.436, 3.057, 9.068], [4.966, 0.212, 7.778], [0.631, 7.255, 10.145], [4.404, 0.708, 4.827], [2.637, 6.402, 5.843], [2.38, 9.082, 4.155], [5.482, 9.33, 3.248], [7.172, 9.946, 1.852], [5.584, 3.091, 6.712], [7.851, 8.645, 9.5], [2.527, 8.765, 1.855]]}}, "run_times": ["melt and quenches on learned NEPs in LAMMPS, and an anneal on PET-MAD-S 1.6, 6 runs (110 atoms): 6,321 to 6,446 s each on 4 vCPUs (AMD EPYC).", "r²SCAN+rVV10 relaxation in VASP, 5 runs (110 atoms): 209 to 1,032 s each on 16 vCPUs (AMD EPYC, Intel Xeon).", "r²SCAN response to a field in VASP, with no result, 3 runs: 33 to 1,852 s each on 16 vCPUs (AMD EPYC, Intel Xeon).", "r²SCAN+rVV10 elastic constants in VASP, 5 runs (110 atoms): 481 to 1,057 s each on 16 vCPUs (AMD EPYC, Intel Xeon).", "HSE06 levels in VASP, 4 runs (110 atoms): 99 to 105 s each on 16 vCPUs (AMD EPYC).", "r²SCAN optical spectrum in VASP, 4 runs (110 atoms): 370 to 648 s each on 16 vCPUs (AMD EPYC).", "r²SCAN response to a field in VASP (110 atoms): 2,260 s on 16 vCPUs (AMD EPYC).", "r²SCAN+rVV10 force constants in VASP (110 atoms): 697 s on 16 vCPUs (AMD EPYC)."]}